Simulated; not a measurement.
{"property": "binding of a point defect to a dislocation", "host": "GaSb", "host_structure": "zinc-blende", "dislocation": "90° Shockley partial", "burgers_vector": "1/6⟨112⟩, 2.50 Å long", "line": "⟨110⟩", "glide_plane": "{111}", "core": "Ga core", "form": "glide set, with the double-period reconstruction", "defect": "Ga vacancy", "series": ["Substitutes for Ga, and its vacancy, at the 90° Shockley partial (Ga core; double period) in GaSb, by defect", "Ga vacancy at the dislocations of GaSb, by dislocation"], "definition": "The defect's energy in the perfect crystal less that at its best place found at the core, each over the same cell without it, so that a positive value means attraction. The defect is defined by the atoms added and removed, and may take any shape. The main value has the Fermi level at the middle of each method's own gap, and on each side the charge that HSE06 makes stable there, among those found. The cores' own bands keep their filling.", "cell": "A periodic cell of 576 atoms, 17.3 Å long along the line, has two straight dislocations of opposite sign, joined by a ribbon of intrinsic stacking fault. Each lies 21 Å from the nearest other, and the cell was strained to cancel its mean stress, except along the line. The two cores are chemically unlike, and can carry opposite charges, which shifts each one's electrostatic potential. One dislocation takes the defect.", "method": "Plane-wave PAW DFT in our DFT code, at 0 K, with no vibrations or spin–orbit coupling. Every run has a cutoff of 330 eV (the middle of its fade, and below the program's default for many elements), with our DFT code's larger frozen core for Sb, and Gaussian smearing of 0.01 eV. r²SCAN relaxed the structures, at its own lattice. The values in HSE06 and a dielectric-dependent r²SCAN hybrid (6.4% exact exchange, which is 1/ε∞ in r²SCAN) are single points on those. Each supercell's energy follows our DFT code's search for lower electronic states, magnetic ones included. The reference is a perfect supercell of 576 atoms with the same length along the line. Forces are under 0.02 eV/Å, at the k-point (¼, ¼, ¼). Charged cells have Kumagai and Oba's correction, with r²SCAN's static permittivity (a mean of 16.8), and the two cells are aligned by the potential at the atoms farthest from the cores. A charge counts only where our own test finds its carriers bound to the defect, and not spread through the cell or along a core. A carrier that only a hybrid's own relaxation would trap is missed.", "search": "At the core the learned potential PET-MAD made 64 relaxations, from unlike sites and from random leaps. At each charge of the main search another learned potential relaxed 44 starts. In 192 more in all, a neighbour had filled the vacancy. DFT relaxed 38 structures: the lowest of those and some sites picked for their strain or bonding, and at other charges its own lowest and some with a bond opened, and some for their likeness to the crystal's best. The perfect crystal was searched likewise, with 7 in DFT.", "known_errors": "This kind of calculation missed its small check against measurements. In Si, r²SCAN binds neutral O 44% and neutral B 90% more strongly than measured, and neutral Au 53% more weakly, though measurements average over sites. A weaker check of sites, mostly against images of nitride alloys, passed with 9 of 10: in eight cases in GaN, AlN and diamond (four from one experiment) r²SCAN puts the solute on the observed side of the core, as its size alone would, and in GaN it picks the dislocation that gathers more Al, but not the one that gathers more Mg. Binding energies in other hosts, and the charge levels, are unchecked. In 15 repeats, a cell with 1.8 times the atoms changed r²SCAN's binding by 0.025 eV (3%) on average, and by up to 0.08 eV (20%) for a charged dopant in GaAs. In 5, a longer line changed it by 0.016 eV (1%) on average. In 29 random cases, two searches from different seeds, one twice as wide and neither with exchanges of atoms, gave main values within 0.05 eV in 25. For a vacancy and an interstitial in SiC they differed by 0.6 and 0.7 eV (19 and 66%). In 6 cases the energy at some charge differed by over 0.1 eV, so the other charges and the levels are less sure. On 67 bindings in 14 semiconductors, r²SCAN in VASP differed by 0.024 eV (2%) on average, and at most by 0.18 eV (43%), for Cu in InP. That leaves out five in which VASP ended in another spin state, and those in which it gave no value. In 58 tests of r²SCAN, PBEsol and RPBE on small cells, these settings gave forces within 0.5% of those at 600 eV with the default cores.", "doubts": ["A charged defect's binding here includes the electrostatic potential of a charged line, which depends on the distance to the other core, and in a real crystal on its screening.", "Some of these results are doubtful; see the notes after them."], "charge": {"at_the_core": 1, "in_the_perfect_crystal": -3}, "binding_energy_eV": {"r²SCAN": 0.97, "HSE06": 1.13, "dielectric-dependent r²SCAN hybrid": 0.99}, "agreement": "All find attraction. They span 0.16 eV, or 16% of their mean size.", "by_charge": {"+3": {"r²SCAN at the core": "1 Sb at 2.20 Å from the defect's middle, 0.0 μB, but not stable while the clean core is neutral, so the core itself may hold these carriers", "r²SCAN in the perfect crystal": "not calculated"}, "+2": {"r²SCAN at the core": "3 Sb + 1 Ga at 1.76–2.69 Å from the defect's middle, 1.0 μB, but not stable while the clean core is neutral, so the core itself may hold these carriers", "r²SCAN in the perfect crystal": "not calculated"}, "+1": {"r²SCAN at the core": "3 Sb + 1 Ga at 2.26–2.87 Å from the defect's middle, 0.0 μB", "r²SCAN in the perfect crystal": "2 Ga + 1 Sb at 2.09–2.32 Å from the defect's middle, 0.0 μB, and metastable, as freeing carriers to a band gains 0.60 eV"}, "0": {"r²SCAN at the core": "3 Sb + 1 Ga at 2.22–2.59 Å from the defect's middle, 1.0 μB", "r²SCAN in the perfect crystal": "4 Sb at 2.33–2.36 Å from the defect's middle, 1.0 μB", "binding_eV": {"r²SCAN": 1.1, "HSE06": 1.49}}, "−1": {"r²SCAN at the core": "3 Sb + 1 Ga at 2.18–2.59 Å from the defect's middle, 0.0 μB", "r²SCAN in the perfect crystal": "4 Sb at 2.32–2.35 Å from the defect's middle, 0.0 μB", "binding_eV": {"r²SCAN": 0.9, "HSE06": 1.18}}, "−2": {"r²SCAN at the core": "probably leaves carriers on the other dislocation", "r²SCAN in the perfect crystal": "4 Sb at 2.32–2.35 Å from the defect's middle, 1.0 μB"}, "−3": {"r²SCAN at the core": "changes the other dislocation's bonds, probably by passing carriers to it", "r²SCAN in the perfect crystal": "4 Sb at 2.32 Å from the defect's middle, 0.0 μB"}}, "charge_levels": {"about": "Transitions between the charges that count, in eV above the perfect crystal's valence edge, so with no shallow, hydrogen-like ones. HSE06 has only the charges that r²SCAN makes stable in or near its gap, at the core or in the crystal. The core's are given only within the window in which the clean core stays neutral, as judged by the clean array's bands and by opening a bond to trap two carriers.", "r²SCAN": {"crystal's_gap": 0.42, "in_the_perfect_crystal": {"0/−1": 0.06, "−1/−2": 0.15, "−2/−3": 0.28}, "window": [0.07, 0.37], "at_the_core": {"+1/0": 0.21, "0/−1": 0.26}, "binding_eV_with_the_Fermi_level_at_the_window's_ends": [1.23, 0.59]}, "HSE06": {"crystal's_gap": 0.78, "in_the_perfect_crystal": {"0/−1": 0.11, "−1/−2": 0.21, "−2/−3": 0.38}, "window": [0.1, 0.68], "at_the_core": {"+1/−1": 0.46}, "binding_eV_with_the_Fermi_level_at_the_window's_ends": [1.9, 0.41]}}, "structures_in_r²SCAN": {"about": "Of the main states. Atoms are given in Å from the middle of the defect, with z along the line, and at the core y normal to {111}. The crystal's nearest neighbours are 2.66 Å apart.", "clean_core": {"period_ang": 8.67, "in_8.67_ang_of_line": {"rings_of_3_4_5_or_7_atoms": {"5": 4, "7": 8}, "atoms_without_their_four_usual_neighbours": {"Ga bonded to 1 Ga and 3 Sb": 4}}, "shortest_and_longest_bonds_ang": {"Ga–Sb": [2.61, 2.79], "Ga–Ga": [2.49, 2.5]}, "least_and_greatest_bond_angle_deg": [91, 135]}, "at_the_core": {"ang_from_the_core's_middle": 0.9, "side": "level with its middle", "clean_site's_Voronoi_volume_percent_over_the_crystal's": -4.4, "clean_site's_neighbours": {"Ga": 1, "Sb": 3}, "electron's_potential_energy_at_the_clean_site_over_the_far_atoms'_eV": 0.55, "nearest_atoms": "3 Sb + 1 Ga at 2.26–2.87 Å from the defect's middle", "ang_off_its_site": 0.05, "host_atoms_that_moved_over_0.3_bonds": 2, "moment_added_to_the_cell_muB": 0.0, "charge_correction_eV": 0.04, "atoms": ["Sb 0.92 -0.85 -1.89", "Ga -1.91 -0.07 -1.45", "Sb 0.75 2.25 0.71", "Sb 0.78 -0.87 2.62", "Sb -3.23 -1.03 0.73", "Ga -2.13 -0.06 2.95", "Ga -0.27 3.45 -1.39", "Ga 3.62 -0.08 -1.37", "Ga 0.83 -3.53 -1.49", "Sb -2.71 2.50 -1.45", "Ga -0.31 3.51 2.75", "Sb 0.79 2.56 -3.70", "Ga 1.45 0.04 -4.41", "Ga 3.05 3.46 0.73", "Ga 0.82 -3.56 2.93", "Ga 3.68 -0.08 2.94", "Sb -2.74 2.54 2.93"]}, "in_the_perfect_crystal": {"nearest_atoms": "4 Sb at 2.32 Å from the defect's middle", "ang_off_its_site": 0.0, "host_atoms_that_moved_over_0.3_bonds": 0, "moment_added_to_the_cell_muB": 0.0, "charge_correction_eV": 0.36, "atoms": ["Sb 1.09 -0.78 -1.89", "Sb 1.09 -0.78 1.89", "Sb -2.19 -0.78 0.00", "Sb 0.00 2.32 0.00", "Ga -3.69 -0.06 -2.05", "Ga -1.18 3.49 2.05", "Ga 3.62 -0.06 2.17", "Ga -3.69 -0.06 2.05", "Ga 2.36 3.50 0.00", "Ga -1.18 3.50 -2.05", "Ga 3.62 -0.06 -2.18", "Ga 0.08 -0.06 -4.22", "Ga 1.26 -3.39 -2.18", "Ga -2.51 -3.40 0.00", "Ga 0.08 -0.06 4.22", "Ga 1.26 -3.40 2.18"]}}, "notes_on_the_results": {"doubts": ["Our DFT code warned of gap_may_close in HSE06 and the dielectric-dependent r²SCAN hybrid."]}, "run_times": ["r²SCAN relaxation of the host alone in the dipole's cell, with a search for lower electronic states, in our DFT code (576 atoms): 64 s on one H100.", "a search of a defect's sites and shapes, with the learned potential PET-MAD, 2 runs (576 atoms): 194 to 243 s each on 16 vCPUs (AMD EPYC).", "r²SCAN relaxation of the defect in the dipole's cell, with a search for lower electronic states, in our DFT code, 38 runs (575 atoms): 60 to 496 s each on one H100.", "relaxations with a learned potential, and not DFT, 23 runs (575 atoms): 2 to 12 s each on one shared H100.", "HSE06 single point of the defect in the dipole's cell, with a search for lower electronic states, in our DFT code, 6 runs (575 atoms): 139 to 168 s each on one H100.", "HSE06 single point of the host alone in the dipole's cell, with a search for lower electronic states, in our DFT code (576 atoms): 132 s on one H100.", "r²SCAN relaxation of carriers that the clean core traps, in the dipole's cell, with a search for lower electronic states, in our DFT code, 2 runs (576 atoms): 65 to 146 s each on one H100.", "HSE06 single point of carriers that the clean core traps, in the dipole's cell, with a search for lower electronic states, in our DFT code (576 atoms): 147 s on one H100.", "dielectric-dependent r²SCAN hybrid single point of the defect in the dipole's cell, with a search for lower electronic states, in our DFT code (575 atoms): 172 s on one H100.", "dielectric-dependent r²SCAN hybrid single point of the host alone in the dipole's cell, with a search for lower electronic states, in our DFT code (576 atoms): 180 s on one H100.", "r²SCAN relaxation of the host alone in the perfect supercell, with a search for lower electronic states, in our DFT code (576 atoms): 57 s on one H100.", "r²SCAN relaxation of the defect in the perfect supercell, with a search for lower electronic states, in our DFT code, 7 runs (575 atoms): 61 to 160 s each on one H100.", "HSE06 single point of the defect in the perfect supercell, with a search for lower electronic states, in our DFT code, 4 runs (575 atoms): 146 to 816 s each on one H100.", "HSE06 single point of the host alone in the perfect supercell, with a search for lower electronic states, in our DFT code (576 atoms): 136 s on one H100.", "dielectric-dependent r²SCAN hybrid single point of the defect in the perfect supercell, with a search for lower electronic states, in our DFT code (575 atoms): 176 s on one H100.", "dielectric-dependent r²SCAN hybrid single point of the host alone in the perfect supercell, with a search for lower electronic states, in our DFT code (576 atoms): 161 s on one H100."]}